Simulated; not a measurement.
{"material": "amorphous Sc₀.₆Mg₀.₄O₁.₁₁N₀.₁₂ on 4H-SiC", "family": "amorphous insulators on GaN and silicon carbide", "design": {"channel": "4H-SiC", "host": "Sc", "guest": "Mg", "share": 0.4, "nitrogen": 0.1}, "what": "one cell of amorphous Sc₀.₆Mg₀.₄O₁.₁₁N₀.₁₂", "formula": "Mg20Sc30N6O56", "method": "Quenched from the melt with the learned potential PET-MAD, which also gave the vibrations, and relaxed with its cell in r²SCAN (our DFT code). The gap with vibrations is from one snapshot, so its difference from the gap at rest is noisy. A gap is at Γ. It passes over one filled level for every 20 anions, and up to as many empty ones that are spread over fewer than ten atoms. The optical permittivity is from r²SCAN in VASP.", "check_against_measurements": {"summary": "Barriers for holes were compared with 18 photoemission values from three groups, mostly of simple oxides on GaN. A change of insulator within one group's values was 0.63 eV off, against 1.03 eV for predicting no change, but among the metal oxides alone it was hardly better than predicting no change. Barriers for electrons failed the same check (1.6 eV off, no better than no change), and oxynitrides, the interface's own dipole and the other properties are unchecked.", "properties": {"barrier for holes": {"bar": "missed, with an error in a change of 0.63 eV, where 0.5 was allowed and predicting no change gives 1.03", "least_change_taken_as_resolved": "0.65 eV"}}, "failed": {"barrier for electrons": "an error in a change of 1.63 eV, against a bar of 0.50 and 1.60 for predicting no change"}}, "known_limit": "Against 12 measured cases on GaN and SiC, ten of this method's conduction edges were within about 0.8 eV, as often high as low. MgO's was about 3 eV too low, and that of an oxide of Al and Ti 1.5 eV too high. So a change in the barrier for electrons between insulators was no better than predicting none.", "caveats": ["By our own rule, a cell is partly crystallised if its cations' strongest Bragg peak is over half a perfect crystal's. Glassy ones have 0.15 to 0.4 of it, and some lie between.", "The hybrid's gaps of these glasses can miss those of real films by about 2 eV either way. Silica's is 9.9 eV against a measured 8.9 (Afanas'ev and Stesmans, 2000), and MgO's barriers on GaN are 2.3 eV for holes and 0.1 for electrons, against a measured 1.2 and 2.8 (Supardan and colleagues, 2019)."], "quench_ps": 14.4, "partly_crystallised": false, "density_g_cm3": 3.494, "optical_permittivity_zz": 4.016, "gap_ev": {"r2scan": 3.48, "hse06": 4.351, "dielectric_dependent_pbe0": 5.08, "dielectric_dependent_pbe0_with_vibrations": 4.968}, "cations": {"Mg": {"anions_around": 4.85, "median_bond_angstrom": 2.049}, "Sc": {"anions_around": 5.733, "median_bond_angstrom": 2.118}}, "largest_force_left_ev_angstrom": 0.036, "structure_from_learned_potential": {"lattice_angstrom": [[11.068, 0.0, 0.0], [0.0, 11.068, 0.0], [0.0, 0.0, 11.068]], "sites_fractional": [["Sc", 0.4612, 0.5665, 0.0898], ["Mg", 0.5281, 0.7527, 0.8578], ["Mg", 0.8758, 0.9682, 0.1313], ["Mg", 0.2455, 0.453, 0.6259], ["Sc", 0.4313, 0.3994, 0.4391], ["O", 0.2235, 0.939, 0.2099], ["O", 0.7792, 0.1443, 0.4204], ["O", 0.4258, 0.4142, 0.6216], ["Sc", 0.2559, 0.0659, 0.7949], ["N", 0.1267, 0.8044, 0.5802], ["O", 0.7984, 0.7971, 0.072], ["Sc", 0.9711, 0.4409, 0.8422], ["Mg", 0.1917, 0.2239, 0.4402], ["O", 0.8212, 0.0766, 0.9948], ["O", 0.6057, 0.3535, 0.8149], ["O", 0.5533, 0.142, 0.5975], ["O", 0.0031, 0.7463, 0.8213], ["O", 0.7833, 0.8761, 0.7741], ["O", 0.7343, 0.5153, 0.284], ["Mg", 0.8358, 0.5483, 0.5846], ["Sc", 0.0707, 0.804, 0.1952], ["Sc", 0.2292, 0.3054, 0.9515], ["Mg", 0.0953, 0.6602, 0.6941], ["Mg", 0.9474, 0.8667, 0.6896], ["O", 0.4813, 0.039, 0.3738], ["O", 0.5826, 0.8956, 0.9397], ["Sc", 0.8081, 0.3222, 0.3877], ["O", 0.0146, 0.4007, 0.17], ["Sc", 0.1326, 0.0722, 0.1073], ["Mg", 0.4851, 0.2699, 0.704], ["O", 0.3589, 0.2246, 0.8447], ["Sc", 0.6942, 0.7765, 0.635], ["O", 0.4636, 0.9515, 0.1446], ["O", 0.6674, 0.6084, 0.5512], ["O", 0.671, 0.6526, 0.8674], ["O", 0.9723, 0.5553, 0.4592], ["Sc", 0.9976, 0.7392, 0.4531], ["N", 0.0757, 0.0097, 0.781], ["Sc", 0.0704, 0.4715, 0.3364], ["O", 0.0278, 0.9252, 0.0543], ["Sc", 0.1107, 0.8678, 0.9077], ["O", 0.0176, 0.3019, 0.4041], ["Mg", 0.9705, 0.0634, 0.3791], ["Sc", 0.7046, 0.017, 0.8694], ["Sc", 0.724, 0.482, 0.9126], ["O", 0.9348, 0.9983, 0.5561], ["O", 0.1606, 0.7394, 0.3409], ["N", 0.6639, 0.9152, 0.522], ["Sc", 0.8331, 0.7289, 0.9041], ["Sc", 0.3952, 0.1113, 0.2321], ["O", 0.5172, 0.2314, 0.1618], ["O", 0.6409, 0.7667, 0.2812], ["O", 0.9826, 0.6437, 0.2219], ["O", 0.9835, 0.1143, 0.2007], ["O", 0.2361, 0.4732, 0.4398], ["Mg", 0.2815, 0.5769, 0.8962], ["Sc", 0.6153, 0.6118, 0.379], ["O", 0.5024, 0.7573, 0.6831], ["O", 0.4487, 0.5898, 0.4557], ["O", 0.1372, 0.4684, 0.9257], ["O", 0.1477, 0.055, 0.4317], ["O", 0.9677, 0.2807, 0.7462], ["N", 0.2817, 0.9554, 0.9412], ["O", 0.7666, 0.2761, 0.1961], ["Sc", 0.8172, 0.6308, 0.1609], ["Sc", 0.9242, 0.269, 0.098], ["O", 0.068, 0.4904, 0.6832], ["Mg", 0.5968, 0.167, 0.4235], ["Sc", 0.3239, 0.8241, 0.08], ["Mg", 0.5021, 0.5802, 0.6272], ["O", 0.6037, 0.3393, 0.3994], ["O", 0.4048, 0.7146, 0.2099], ["O", 0.3396, 0.2582, 0.3464], ["Sc", 0.5082, 0.3098, 0.9634], ["O", 0.4557, 0.4752, 0.2556], ["O", 0.8239, 0.3614, 0.5584], ["Mg", 0.4789, 0.8573, 0.3075], ["Sc", 0.0648, 0.5534, 0.0774], ["Mg", 0.1113, 0.9979, 0.5947], ["Sc", 0.3056, 0.6246, 0.3395], ["O", 0.872, 0.7324, 0.5895], ["O", 0.7138, 0.9953, 0.2068], ["O", 0.0725, 0.2015, 0.9773], ["Sc", 0.6773, 0.1419, 0.1164], ["N", 0.3609, 0.4264, 0.0134], ["O", 0.2111, 0.5187, 0.2108], ["O", 0.1865, 0.2767, 0.6059], ["O", 0.1638, 0.7242, 0.0456], ["O", 0.8479, 0.3273, 0.9391], ["O", 0.5807, 0.1358, 0.953], ["Mg", 0.2222, 0.9009, 0.391], ["Mg", 0.6346, 0.8627, 0.1127], ["Mg", 0.4551, 0.0137, 0.9731], ["Sc", 0.7705, 0.058, 0.582], ["O", 0.2684, 0.2037, 0.1156], ["O", 0.932, 0.88, 0.3151], ["O", 0.8218, 0.4932, 0.756], ["O", 0.6044, 0.4562, 0.0521], ["N", 0.8859, 0.5698, 0.9982], ["O", 0.4047, 0.6883, 0.9647], ["Mg", 0.7737, 0.3125, 0.7297], ["Mg", 0.6181, 0.3837, 0.2203], ["O", 0.2764, 0.6227, 0.7205], ["O", 0.7793, 0.1317, 0.7492], ["Mg", 0.7483, 0.898, 0.3549], ["Sc", 0.0173, 0.3454, 0.5884], ["Sc", 0.9521, 0.138, 0.8478], ["Sc", 0.3112, 0.7876, 0.6239], ["Sc", 0.3164, 0.3704, 0.1938], ["Sc", 0.4871, 0.9766, 0.5493], ["O", 0.3761, 0.8357, 0.4551], ["O", 0.3281, 0.9729, 0.6585]]}, "structure_after_r2scan": {"lattice_angstrom": [[10.927, 0.368, 0.197], [0.368, 10.996, 0.491], [0.197, 0.491, 11.17]], "sites_fractional": [["Sc", 0.4426, 0.572, 0.0971], ["Mg", 0.5245, 0.7758, 0.8591], ["Mg", 0.8707, 0.9617, 0.1315], ["Mg", 0.2568, 0.4707, 0.623], ["Sc", 0.4271, 0.3775, 0.4317], ["O", 0.2135, 0.9122, 0.2017], ["O", 0.8024, 0.1427, 0.4351], ["O", 0.4139, 0.3709, 0.6113], ["Sc", 0.231, 0.0838, 0.7707], ["N", 0.1312, 0.7859, 0.6073], ["O", 0.7869, 0.7982, 0.0767], ["Sc", 0.9836, 0.4074, 0.8434], ["Mg", 0.1746, 0.2082, 0.4185], ["O", 0.8047, 0.0514, 0.9809], ["O", 0.5891, 0.3876, 0.792], ["O", 0.5637, 0.1146, 0.6216], ["O", 0.0056, 0.7442, 0.8507], ["O", 0.78, 0.8935, 0.7681], ["O", 0.7246, 0.5125, 0.2978], ["Mg", 0.8424, 0.5487, 0.5951], ["Sc", 0.0737, 0.7918, 0.1965], ["Sc", 0.2274, 0.3108, 0.9581], ["Mg", 0.0581, 0.6421, 0.716], ["Mg", 0.9615, 0.8657, 0.7087], ["O", 0.4851, 0.0334, 0.3843], ["O", 0.5576, 0.9145, 0.9448], ["Sc", 0.8025, 0.3274, 0.3913], ["O", 0.104, 0.3798, 0.1156], ["Sc", 0.1461, 0.0612, 0.0918], ["Mg", 0.4888, 0.2468, 0.7215], ["O", 0.3422, 0.2186, 0.8405], ["Sc", 0.697, 0.7685, 0.6555], ["O", 0.4529, 0.9671, 0.1502], ["O", 0.6661, 0.6079, 0.5777], ["O", 0.6796, 0.673, 0.8516], ["O", 0.9425, 0.5996, 0.4517], ["Sc", 0.99, 0.7703, 0.4837], ["N", 0.06, 0.0057, 0.7773], ["Sc", 0.0726, 0.5233, 0.3547], ["O", 0.0254, 0.9285, 0.0529], ["Sc", 0.115, 0.8688, 0.9123], ["O", 0.0231, 0.3382, 0.3919], ["Mg", 0.9584, 0.0493, 0.3643], ["Sc", 0.6816, 0.0296, 0.8604], ["Sc", 0.7342, 0.4968, 0.9188], ["O", 0.9432, 0.9577, 0.5463], ["O", 0.1426, 0.7271, 0.36], ["N", 0.6793, 0.9098, 0.5223], ["Sc", 0.8298, 0.7436, 0.9115], ["Sc", 0.4248, 0.129, 0.2316], ["O", 0.542, 0.2455, 0.1487], ["O", 0.6398, 0.7766, 0.2896], ["O", 0.9834, 0.6299, 0.2067], ["O", 0.9838, 0.1186, 0.1858], ["O", 0.237, 0.4816, 0.4477], ["Mg", 0.3029, 0.5752, 0.8808], ["Sc", 0.6254, 0.6224, 0.4038], ["O", 0.5049, 0.8085, 0.6872], ["O", 0.4665, 0.5608, 0.4572], ["O", 0.1386, 0.4948, 0.8897], ["O", 0.1342, 0.0424, 0.4076], ["O", 0.9604, 0.2716, 0.7467], ["N", 0.2644, 0.9755, 0.9452], ["O", 0.7853, 0.2925, 0.2049], ["Sc", 0.8112, 0.6284, 0.1684], ["Sc", 0.9489, 0.2876, 0.1097], ["O", 0.0772, 0.4704, 0.6684], ["Mg", 0.6186, 0.1368, 0.4296], ["Sc", 0.3338, 0.8356, 0.0715], ["Mg", 0.5113, 0.5174, 0.6479], ["O", 0.603, 0.3123, 0.3975], ["O", 0.415, 0.7173, 0.207], ["O", 0.3259, 0.2561, 0.336], ["Sc", 0.513, 0.3389, 0.9647], ["O", 0.436, 0.4643, 0.2545], ["O", 0.8282, 0.3724, 0.557], ["Mg", 0.4727, 0.8619, 0.3086], ["Sc", 0.0777, 0.5644, 0.0574], ["Mg", 0.1179, 0.0039, 0.5861], ["Sc", 0.3198, 0.6267, 0.3479], ["O", 0.8887, 0.7127, 0.6435], ["O", 0.709, 0.0188, 0.2037], ["O", 0.0715, 0.2141, 0.9571], ["Sc", 0.7105, 0.1747, 0.092], ["N", 0.3532, 0.434, 0.012], ["O", 0.2116, 0.5473, 0.2151], ["O", 0.1555, 0.195, 0.5955], ["O", 0.1714, 0.7276, 0.045], ["O", 0.8303, 0.3052, 0.9634], ["O", 0.5724, 0.1626, 0.9374], ["Mg", 0.2156, 0.8882, 0.3793], ["Mg", 0.6266, 0.8906, 0.1138], ["Mg", 0.4235, 0.0638, 0.9744], ["Sc", 0.7806, 0.0356, 0.5977], ["O", 0.2903, 0.1854, 0.1019], ["O", 0.9246, 0.8796, 0.3056], ["O", 0.8345, 0.4812, 0.7672], ["O", 0.5986, 0.4736, 0.05], ["N", 0.8782, 0.5601, 0.0086], ["O", 0.4002, 0.6959, 0.9557], ["Mg", 0.7684, 0.3213, 0.7246], ["Mg", 0.6151, 0.3879, 0.2238], ["O", 0.3405, 0.5963, 0.7076], ["O", 0.7767, 0.1411, 0.7441], ["Mg", 0.7406, 0.8991, 0.3499], ["Sc", 0.0209, 0.3285, 0.5851], ["Sc", 0.9377, 0.126, 0.8591], ["Sc", 0.315, 0.776, 0.6237], ["Sc", 0.2823, 0.3798, 0.1907], ["Sc", 0.4914, 0.9661, 0.5697], ["O", 0.3659, 0.8043, 0.444], ["O", 0.3061, 0.9714, 0.6471]]}, "run_times": ["r²SCAN and HSE06 on the channel's crystal in our DFT code (8 atoms): 8 s on 16 vCPUs (Intel Xeon).", "melt, quench and vibrations of the glass with PET-MAD, 6 runs (112 atoms): 1,829 to 2,028 s each on 4 vCPUs (AMD EPYC).", "r²SCAN relaxation of the glass in our DFT code, 6 runs (112 atoms): 123 to 579 s each on 16 vCPUs (Intel Xeon).", "levels of the glass in our DFT code, once with HSE06 and twice with dielectric-dependent PBE0, 6 runs (112 atoms): 379 to 785 s each on 16 vCPUs (Intel Xeon).", "melt and quench of the insulator on the channel with PET-MAD, 10 runs (287 atoms): 539 to 2,625 s each on 16 vCPUs (AMD EPYC, Intel Xeon).", "r²SCAN relaxation of the stack in our DFT code, 10 runs (383 atoms): 215 to 644 s each on 16 vCPUs (Intel Xeon)."]}